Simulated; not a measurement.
{"formula": "Ge", "space_group": "Fd-3m", "property": "point defect", "of": {"defect": "interstitial O"}, "method": {"name": "DD-RSH-CAM supercell at one k-point, with the atoms relaxed from where r²SCAN left them after a search in PBEsol, and corrected for its size, with r²SCAN's changes of energy in a larger supercell of 128 atoms", "program": "VASP 6.6.1, with our DFT code for the band gap and the permittivities, and pydefect 0.10.1 for the correction", "known_error": "This sort of defect wasn't checked systematically, but donors' levels deeper than 0.1 eV were 0.4 eV from measured ones on average, and anion vacancies' 0.2 eV; those tests had no larger supercell and no relaxation in the hybrid. This method failed a later check on impurities in Ge, which was that check's only host with a gap under 1 eV. It missed 3 of 7 measured levels, and we allowed at most a fifth. With each missed one put at a band edge, it was off by 30% of the gap on average, and a guess of mid-gap by 38%. That leaves out 23 more, which it hadn't settled or hadn't been run for."}, "notes": ["Charges from 0 to −2 were calculated, in a supercell of 54 atoms whose images lie 12.0 Å apart. There, at one mean-value k-point, away from Γ, VASP relaxed nine defect structures with PBEsol, and then, with r²SCAN, the best at each charge that the defect held. A relaxation stops, often at its first step in the second functional, once it is predicted to gain under 4 meV more in the first or 8 meV in the second, and that gain is counted. One that runs out of steps may have up to 50 meV left. The size correction (after Kumagai and Oba) uses a static permittivity of 17.5. Across a direct gap of only 0.37 eV that permittivity may be too large, and so the correction too small.", "Only the nearest neighbours are listed, so longer bonds may be left out."], "caution": "The crystal's structure or ground state is in some doubt; see the notes after the results.", "structure": {"origin_choice": 2, "cell": {"a": 5.673}, "sites": [["Ge", "8a", 0.125, 0.125, 0.125]], "relaxed_in": "r²SCAN", "starting_structure": "a measured one from the Crystallography Open Database"}, "values": {"host_band_gap_eV": 0.69, "stable_charges": [0], "further_charges_may_be_stable": true, "transition_levels": []}, "ground_state": {"method": "r²SCAN", "program": "our DFT code", "energy_above_hull_meV_per_atom": 0, "magnetic_order": "none"}, "notes_on_the_results": {"notes": ["VASP then relaxed the perfect cell and two of the defect's structures in DD-RSH-CAM, on the same lattice. The perfect cell's atoms hardly moved. The valence-band top is the perfect cell's highest level, moved by r²SCAN's step from its k-point to the true top, and the gap of 0.7 eV is DD-RSH-CAM's by our DFT code. DD-RSH-CAM's share of exact exchange falls from 100% at short range to 6% at long range, which is the inverse of the crystal's electronic permittivity, and is half way between at 0.4 Å.", "With r²SCAN, VASP also relaxed the states that are stable or nearly so in a larger supercell, of 128 atoms whose images lie 16.0 Å apart, and corrected them likewise. That changed their energies by +0.19 eV at 0. DD-RSH-CAM wasn't run in that cell, and its energies at those charges are given the same changes.", "The defect is neutral at every Fermi level, with no level found in the gap. No positive state was found to be stable in the gap. No negative state was found to be stable in the gap.", "Counting from the valence-band top, the study from r²SCAN's energies, in HSE06's gap of 0.8 eV, has no level in the gap.", "At a charge of 0, it has 2 Ge at 1.75 Å.", "The defect's own relaxation in DD-RSH-CAM gained 0.06 eV at 0 and 0.07 eV at −2.", "No run was made at a positive charge, since the search stops where PBEsol shows no level of the defect's own for more holes, so such a state isn't ruled out.", "The remaining notes are on the crystal's structure and ground state.", "In r²SCAN, a gap as narrow as this crystal's is often half the real one, or less."]}, "run_times": {"this_property": ["Our DFT code, r²SCAN DFPT permittivity and Born charges with their ground state (2 atoms, 9×9×9 k-mesh, 9×9×9 k-mesh for the density and further k-points of its own for the field's response): 17 s on 4 vCPUs (Intel Xeon).", "Our DFT code, RPA@r²SCAN dielectric matrix at one q-point with its ground state (2 atoms, 2×2×2 k-mesh, 410 empty bands, 150 eV screening cutoff): 4 s on 4 vCPUs (Intel Xeon).", "Our DFT code, DD-RSH-CAM single point (2 atoms, 7×7×7 k-mesh): 5 s on 16 vCPUs (AMD EPYC).", "Our DFT code, DD-RSH-CAM's screened stand-in single point with band energies (2 atoms, 7×7×7 k-mesh, bands at 3 k-points): 13 s on 16 vCPUs (AMD EPYC).", "Our DFT code, r²SCAN single point (2 atoms, 6×6×6 k-mesh): 4 s on 4 vCPUs (Intel Xeon).", "Our DFT code, HSE06 single point with band energies (2 atoms, 7×7×7 k-mesh, bands at 3 k-points): 10 s on 16 vCPUs (AMD EPYC).", "Our DFT code, r²SCAN single point with band energies (2 atoms, 7×7×7 k-mesh, bands at 4 k-points): 5 s on 4 vCPUs (Intel Xeon).", "Our DFT code, r²SCAN DFPT Γ-point phonons, permittivity and Born charges with their ground state (2 atoms, 9×9×9 k-mesh, 9×9×9 k-mesh for the density and further k-points of its own for the field's response): 20 s on 4 vCPUs (Intel Xeon).", "pydefect, finite-size charge corrections, 6 runs: 2 s each on 4 vCPUs, summing to 12 s.", "Its runs, timed or not, include those on the perfect crystal, and the semilocal search for the defect's structures."]}}